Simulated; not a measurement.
{"formula": "HgZn2S3", "space_group": "Fdd2", "property": "doping limits", "method": {"name": "r²SCAN supercells of the charged native defects, at one k-point, corrected for their size, and set against HSE06's band edges", "program": "VASP 6.6.1, with our DFT code for the band edges and the permittivity, and pydefect 0.10.1 for the correction", "known_error": "Where two crystals' limits differed by 0.75 eV or more, the one with the lower value had reached the higher measured carrier density in 26 of 26 p-type pairs, mostly against three oxides, and 36 of 47 n-type ones, and in wide gaps the limits can be too hopeful by 0.7 eV or more."}, "notes": ["The limits are from vacancies of Hg, Zn and S; interstitial Hg, Zn and S; the antisites S on Hg, S on Zn, Hg on S and Zn on S. Net charges are in brackets, with any spin. With its electrons paired, each is taken at its usual charges, or, if it has none, at growing charges of both signs, up to one that is too great for it, and beyond 4 only as far as its ions' full charges lead. Unpaired electrons are tried where one of those states has a level for them. A listed state needn't be the defect's stable one anywhere in the gap, and at a high charge may include carriers that the host traps beside it. The supercell has 72 atoms, and its images lie 11.1 Å apart. There, at one mean-value k-point, away from Γ, VASP relaxed 88 defect structures with PBEsol, and then, with r²SCAN, each defect's best at each charge that it held. A relaxation stops, often at its first step in the second functional, once it is predicted to gain under 4 meV more in the first or 8 meV in the second, and that gain is counted. One that runs out of steps may have up to 50 meV left. The size correction (after Kumagai and Oba) uses a static permittivity of 11.5 to 12.2 by axis.", "A limit is the Fermi level at which the first of these native defects costs nothing, and says nothing of whether a dopant dissolves or is shallow.", "The remaining notes are on the crystal's structure and ground state.", "The gap in r²SCAN is typically 20 to 30% too narrow, by our tests."], "caution": "Some of these results are doubtful; see the notes after them.", "structure": {"cell": {"a": 7.88, "b": 23.652, "c": 11.056}, "sites": [["Hg", "16b", 0.0033, 0.1707, 0], ["Zn", "8a", 0, 0, 0.4993], ["Zn", "8a", 0, 0, 0.9994], ["Zn", "16b", 0.0003, 0.165, 0.4996], ["S", "16b", 0.0012, 0.2584, 0.1338], ["S", "16b", 0.0161, 0.4207, 0.6224], ["S", "16b", 0.0174, 0.0824, 0.617]], "relaxed_in": "r²SCAN", "starting_structure": "a calculated one from the Alexandria database"}, "values": {"host_band_gap_eV": 2.11, "p_type_limit_above_valence_band_eV": -0.07, "n_type_limit_below_conduction_band_eV": 0.08, "growth_for_these_limits": "the best for each doping"}, "ground_state": {"method": "r²SCAN", "program": "our DFT code", "energy_above_hull_meV_per_atom": 21, "magnetic_order": "none"}, "notes_on_the_results": {"notes": ["Aligned by the mean electrostatic potential, HSE06's valence-band top lies 0.41 eV below r²SCAN's, and its conduction-band bottom 0.23 eV above r²SCAN's, whose gap is 1.46 eV with the supercell's settings. These values leave out spin–orbit coupling, which hardly changes the ground state's gap. The chemical potentials are bounded by the crystal's competing phases, calculated in our DFT code with r²SCAN at 0 K. Any lower form of its own formula is ignored. These energies put the crystal 21 meV per atom above its competing phases of other formulas, which is within the functional's error, so it is taken as level with them, which narrows the chemical potentials' range or fixes them.", "p-type limit: −0.07 eV, counted from the valence-band top into the gap, and so inside the band. Only with the Fermi level there would the S vacancy (2+) cost nothing. By HSE06's edges that is too near the edge to tell whether p-type doping is hindered. This is with chemical potentials, counted from the elements at 0 K, of −0.48 eV for Hg, −1.96 eV for Zn and 0.00 eV for S, in equilibrium with elemental S, solid HgS from the Materials Project and solid ZnS from the Materials Project.", "In that growth, with the Fermi level at the valence-band top, the formation energies, in the order in which the donors would pin it, are 0.13 eV for the S vacancy (2+), 0.20 eV for interstitial Zn (2+), 0.20 eV for interstitial Hg (2+), 0.30 eV for Hg on S (2+), 0.63 eV for S on Zn (2+), 1.56 eV for Zn on S (4+), 1.02 eV for S on Hg (2+), 2.09 eV for Zn on S (2+), 1.10 eV for S on Zn (+, spin 1/2), 1.18 eV for S on Hg (+, spin 1/2), 2.05 eV for interstitial Hg (+, spin 1/2), 2.07 eV for Hg on S (+, spin 1/2) and 3.60 eV for Zn on S (+, spin 1/2). Around the S vacancy (2+), its 2 nearest Zn (at first 2.32 Å away) move about 0.55 Å outwards, and its 2 nearest Hg (at first 2.55 Å away) move about 0.5 Å outwards.", "n-type limit: 0.08 eV, counted from the conduction-band bottom into the gap. With the Fermi level there, the Zn vacancy (2−) costs nothing. By HSE06's edges that is too near the edge to tell whether n-type doping is hindered. This is with chemical potentials, counted from the elements at 0 K, of 0.00 eV for Hg, −1.48 eV for Zn and −0.48 eV for S, in equilibrium with elemental Hg, solid HgS from the Materials Project and solid ZnS from the Materials Project.", "In that growth, with the Fermi level at the conduction-band bottom, the formation energies, in the order in which the acceptors would pin it, are −0.17 eV for the Zn vacancy (2−), −0.06 eV for the Hg vacancy (2−), 1.49 eV for the S vacancy (2−), 1.54 eV for the S vacancy (−, spin 1/2), 3.14 eV for interstitial S (2−), 1.60 eV for the Zn vacancy (−, spin 1/2), 1.64 eV for the Hg vacancy (−, spin 1/2), 3.37 eV for Hg on S (2−), 7.54 eV for Zn on S (4−), 4.68 eV for Zn on S (2−), 3.19 eV for Hg on S (−, spin 1/2), 3.32 eV for interstitial S (−, spin 1/2) and 4.33 eV for Zn on S (−, spin 1/2). Where a defect costs more at a greater charge, by these energies it never takes that charge with the Fermi level in the gap. Around the Zn vacancy (2−), its 4 nearest S (at first 2.36 Å away) move about 0.05 Å inwards.", "S on Hg (4+), S on Hg (3+), S on Zn (4+), S on Zn (3+), Hg on S (4+) and Hg on S (3+) are left out, since each doesn't hold that charge here, and takes electrons from the valence band or from distant atoms. Hg on S (4−), Hg on S (3−) and Zn on S (3−) are left out, since each doesn't hold that charge here, and gives electrons to the conduction band or to distant atoms. Whether a defect holds a charge was tested only in PBEsol or r²SCAN, so a state that is left out might be held with the Fermi level between r²SCAN's band edge and HSE06's. Both limits lie beyond r²SCAN's own band edges, so such a state could pin the Fermi level sooner. A hole or an electron in a wide orbital that is made of a band's own states is taken to move with that band's edge from r²SCAN to HSE06. The formation energies above include that change, which is 0.41 eV for the Hg vacancy (−, spin 1/2), 0.41 eV for the Zn vacancy (−, spin 1/2) and 0.46 eV for Zn on S (4−)."]}, "run_times": {"this_property": ["Our DFT code, r²SCAN single point (24 atoms, 25 k-points): 24 s on 4 vCPUs (AMD EPYC).", "Our DFT code, HSE06 single point (24 atoms, 32 k-points): 2.3 min on 32 vCPUs (AMD EPYC).", "Our DFT code, r²SCAN single point with band energies (24 atoms, 48 k-points, bands at 4 k-points): 37 s on 4 vCPUs (AMD EPYC).", "Our DFT code, r²SCAN DFPT Γ-point phonons, permittivity and Born charges with their ground state (24 atoms, 48 k-points, further k-points of its own for the field's response): 6.1 min on 16 vCPUs (AMD EPYC).", "pydefect, finite-size charge corrections, 114 runs: 2 to 4 s each on 4 vCPUs, summing to 4.1 min.", "Its runs, timed or not, include those on the perfect crystal, and any on an element, but not those behind its hull of competing phases."]}}